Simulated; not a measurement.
{"property": "XPS core-level shifts at a defect", "host": "rock-salt MgO", "formula": "MgO", "space_group": "Fm-3m", "defect": "Hg on a site of Mg", "symbol": "Hg_Mg(0)", "charge": 0, "series": ["Core-level shifts of the host's atoms around a guest on a site of Mg in rock-salt MgO"], "method": "Every value is calculated by DFT, and not measured, in the plane-wave PAW program VASP 6.6.1. The cell has 160 sites, on a lattice from r²SCAN in our DFT code, with one mean-value k-point, a cutoff of 410 eV and the PAW files Hg, Mg_GW and O. The start is the lowest state of this charge in an earlier search of many sites, shapes and spins, in r²SCAN and HSE06. Its relaxation is in the meta-GGA r²SCAN, as a closed shell. That state's bonds, charges and core levels are used to choose at most three atoms, within 5.5 Å of the defect. On that structure, r²SCAN, the screened hybrid HSE06 and the GGA PBEsol give each one's binding energy as the difference of two total energies (ΔSCF), without and with a whole core hole. Its electron leaves the cell, the valence electrons relax, and the atoms and the other core electrons are held. The hole has no spin, and there is no spin–orbit coupling. Such an energy holds a constant of the PAW file, so only its shift is given, from a reference in the same supercell. Our own code aligns each cell with the perfect one by its far atoms' core levels, and takes out the potential of a charged defect's images, as Kumagai and Oba's point charges (Phys. Rev. B 89, 195205) in the crystal's calculated static permittivity. Bader charges are from critic2, with the smooth valence density summed in the whole density's basins, so they can differ from all-electron ones. The warm-ups start from neutral atoms' density, which in a charged cell draws a harmless warning from VASP's mixer (BRMIX).", "definitions": "A positive shift is to a higher binding energy. It's that between two peaks of one sample, with one Fermi level, in the limit of few defects. A defect that moves the Fermi level also moves all the peaks together, which isn't counted. A charged defect's own potential is counted, with no screening by free carriers or by a nearby defect of the other sign. The initial-state part is from the Kohn–Sham core level in the ground state, and the screening part is the rest, which is negative where the electrons screen the hole better than at the reference. The final state is the one that an SCF with a closed shell reached, and there are no satellites, widths or intensities. Few atoms lie beside a dilute defect, so a shift doesn't show that its peak could be seen. A small v is a vacancy.", "lab_check": "This method missed its lab check, whose mark was a mean miss of 25%. On 36 shifts of a host's atom with one or two known bonds changed, r²SCAN's mean miss was 0.63 eV, or 56% of the measured shifts' mean size (59% in HSE06 and 52% in PBEsol). Of the 34 that were measured at 0.3 eV or more, it gave 33 the right sign and 1 almost no shift, but it gave the smaller shift of Si–H in silicon the wrong sign. All are lines of O, C, Si, Ge or As, so no metal's line was checked, and none was measured at a lone defect in a bulk crystal. They are of the same bond at a surface, at an interface or in a film, where its strain, screening and charge differ. Our shift was too large in 13 of the 14 where our defect was charged (mostly O–H), and too small in 15 of the 22 where it was neutral. On 6 shifts between two forms of a guest, mostly in heavily doped or implanted samples, r²SCAN's mean miss was 2.55 eV (89%), with every sign right. Most of that miss is from two shifts in SiO₂ between forms of opposite charge, which it made about 2.5 times too large.", "known_error": "In our tests in r²SCAN, a cell about twice as large moved 35 shifts at 16 charged defects by a mean 0.02 eV (1.5% of their mean size) and at most 0.08, and 12 shifts at 6 neutral ones by a mean 0.04 eV (6%) and at most 0.15, at a deep defect in silicon. A cutoff of 600 eV with harder PAW files for the light elements moved 20 shifts by a mean 0.01 eV (0.7%). Like atoms' core levels in the perfect cells differ by up to 0.04 eV, and mostly by under 0.01, so a shift of under 0.1 eV means little. Searching 47 defects again, with three times the random moves, found a state that was over 0.1 eV lower at 5 of their 154 stable charges (3%), all in oxides.", "notes": ["Hg's own line isn't given, as this defect is the reference for Hg's other forms in this crystal.", "In our test on one pair of gas molecules, the frozen core of this PAW file for Mg made the Mg 2p shift 13% larger than all-electron ΔSCF's in PySCF."], "lines": [{"line": "O 1s", "atom": "O2", "which": "the O whose bonds the defect changes most, or one of several such, which is on or near a site of its own, 2.3 Å from the nearest part of the defect", "neighbours_in_r²SCAN": "5 Mg at 1.98 to 2.13 Å and 1 Hg at 2.28 Å", "Bader_charge_in_r²SCAN_e": -1.54, "against": "the line of O in the perfect crystal", "shift_eV": {"r²SCAN": -0.29, "HSE06": -0.24, "PBEsol": -0.26}, "agreement_between_methods": "The three methods agree on the sign. They span 0.05 eV, or 19% of their mean size.", "parts_in_r²SCAN_eV": {"initial_state": 0.17, "screening": -0.46}, "alignment_and_images_included_in_r²SCAN_eV": 0.04, "reference_sites_in_r²SCAN": [{"neighbours": "6 Mg at 2.10 Å", "Bader_charge_e": -1.67}]}, {"line": "Mg 2p", "atom": "Mg17", "which": "of the Mg at and around the defect, the one with the largest initial-state shift, which is on or near a site of its own, 4.3 Å from the nearest part of the defect", "neighbours_in_r²SCAN": "6 O at 1.98 to 2.12 Å", "Bader_charge_in_r²SCAN_e": 1.66, "against": "the line of Mg in the perfect crystal", "shift_eV": {"r²SCAN": -0.25, "HSE06": -0.25, "PBEsol": -0.23}, "agreement_between_methods": "The three methods agree on the sign. They span 0.02 eV, or 8% of their mean size.", "parts_in_r²SCAN_eV": {"initial_state": -0.18, "screening": -0.07}, "alignment_and_images_included_in_r²SCAN_eV": 0.04, "reference_sites_in_r²SCAN": [{"neighbours": "6 O at 2.10 Å", "Bader_charge_e": 1.67}]}], "structure_in_r²SCAN": {"shape": "One Hg lies on a 6-fold site of Mg, with 6 O at 2.28 Å.", "largest_force_eV_per_Å": 0.01, "nearest_and_most_shifted_atoms": {"columns": "atom, x, y and z (Å from the defect's middle), Bader charge (e), and initial-state shift (eV; Mg 2p and O 1s) from its own site in the perfect crystal, or for one of the defect's own atoms from its reference", "rows": ["Hg1 0.000 0.000 0.000 +0.89 –", "O2 -0.001 0.000 2.280 -1.54 +0.17", "O3 2.280 0.000 0.001 -1.54 +0.17", "O4 -2.280 0.000 -0.002 -1.54 +0.17", "O5 0.001 0.000 -2.280 -1.54 +0.17", "O6 0.000 -2.280 0.000 -1.54 +0.17", "O7 0.000 2.281 0.000 -1.54 +0.17", "Mg8 2.125 0.000 2.127 +1.67 +0.12", "Mg9 -2.127 0.000 2.126 +1.67 +0.12", "Mg10 2.127 0.000 -2.125 +1.67 +0.12", "Mg11 -2.126 0.000 -2.127 +1.67 +0.12", "Mg12 -2.126 -2.127 -0.001 +1.67 +0.12", "Mg13 -2.126 2.127 -0.001 +1.67 +0.12", "Mg14 -0.001 -2.127 2.127 +1.67 +0.12", "Mg15 2.126 -2.127 0.001 +1.67 +0.12", "Mg16 0.001 -2.127 -2.127 +1.67 +0.12", "Mg17 4.260 0.000 0.003 +1.66 -0.18", "Mg18 -0.003 0.000 4.260 +1.66 -0.18", "Mg19 -4.260 0.000 -0.003 +1.66 -0.18", "Mg20 0.003 0.000 -4.260 +1.66 -0.18", "Mg21 0.000 -4.262 0.001 +1.66 -0.18", "Mg22 0.000 4.262 0.000 +1.66 -0.18"]}, "primitive_cell_Å": ["2.1019 -2.1019 0.0000", "-2.1019 0.0000 -2.1019", "2.1019 2.1019 0.0000"], "supercell_matrix": [[1, 4, 5], [-1, -2, 3], [3, -2, -1]], "nearest_image_Å": 12.6}, "run_times": ["r²SCAN relaxation in VASP, with core levels and a triplet's single point (160 atoms): 556 s on 16 vCPUs (AMD EPYC).", "r²SCAN relaxation of the perfect cell in VASP, with core levels and Bader charges (160 atoms): 262 s on 16 vCPUs (AMD EPYC).", "r²SCAN single point in VASP, and its Bader charges in critic2, 2 runs (160 atoms): 219 to 300 s each on 16 vCPUs (AMD EPYC, Intel Xeon).", "r²SCAN single points without a core hole and with each, in VASP, from a semilocal warm-up, 3 runs (160 atoms): 244 to 910 s each on 16 vCPUs (AMD EPYC).", "HSE06 single point without a core hole, in VASP, from a semilocal warm-up, 2 runs (160 atoms): 462 to 606 s each on 16 vCPUs (AMD EPYC).", "HSE06 single point with a core hole, in VASP, from a semilocal warm-up, 4 runs (160 atoms): 546 to 827 s each on 16 vCPUs (AMD EPYC).", "PBEsol single points without a core hole and with each, in VASP, from a semilocal warm-up, 3 runs (160 atoms): 115 to 207 s each on 16 vCPUs (AMD EPYC).", "PBEsol single point without a core hole, in VASP, from a semilocal warm-up (160 atoms): 59 s on 16 vCPUs (AMD EPYC)."]}